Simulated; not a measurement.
{"formula": "BaAg2SnGe", "space_group": "I4mm", "property": "electric field gradients and quadrupole couplings", "method": {"name": "r²SCAN", "program": "dft", "known_error": "In our tests on 74 crystals, 83 quadrupole couplings of various elements lay typically 10% from the measured ones, and within 25% four times in five, though small ones can be far off."}, "notes": ["The gradients are for atoms at rest. Vzz is the tensor's principal value of largest size. A coupling is the size of eQVzz/h, for the isotope's tabulated quadrupole moment Q (Stone, IAEA, INDC(NDS)-0833, 2021).", "Spin–orbit coupling is left out, which can move the gradients at and beside Sn. In our tests it moved some heavy elements' by next to nothing, and Bi's in Bi₂Se₃ by over half."], "caution": "Some of these results are doubtful; see the notes after them.", "structure": {"cell": {"a": 4.733, "c": 11.143}, "sites": [["Ba", "2a", 0, 0, 0], ["Ag", "4b", 0, 0.5, 0.2394], ["Sn", "2a", 0, 0, 0.3775], ["Ge", "2a", 0, 0, 0.6214]], "relaxed_in": "r²SCAN", "starting_structure": "a calculated one from the Open Quantum Materials Database"}, "values": {"sites": {"Ba": {"Vzz_1e21_V_per_m2": 2.57, "asymmetry": 0.0, "Vzz_axis": "along c", "isotope": "137Ba", "quadrupole_coupling_size_MHz": 14.7, "highest_NQR_line_MHz": 7.35}, "Ag": {"Vzz_1e21_V_per_m2": 1.89, "asymmetry": 0.6}, "Sn": {"Vzz_1e21_V_per_m2": 6.47, "asymmetry": 0.0}, "Ge": {"Vzz_1e21_V_per_m2": 6.5, "asymmetry": 0.0, "isotope": "73Ge", "quadrupole_coupling_size_MHz": 30.8, "highest_NQR_line_MHz": 5.14}}}, "ground_state": {"method": "r²SCAN", "program": "dft", "energy_above_hull_meV_per_atom": 18, "magnetic_order": "none"}, "notes_on_the_results": {"notes": ["At Ag, Sn and Ge, a coarser mesh of k-points may change the gradient by up to a quarter, or by 0.04 × 10²¹ V/m² where it is small."]}, "run_times": {"this_property": ["r²SCAN single point with electric field gradients, 2 runs (5 atoms): 24 s (1,600 k-points) and 39 s (3,200 k-points) on 4 vCPUs (AMD EPYC)."]}}